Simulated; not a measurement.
{"material": "amorphous SiO₂/largely crystalline HfO₂ with an oxide layer of 50% Li and 50% Nb", "family": "dipole layers between amorphous silica and largely crystalline hafnia", "design": {"dopant": "Li", "codopant": "Nb", "share": 50}, "added_cations_1e14_per_cm2": {"Li": 3.63, "Nb": 3.63}, "method": "Learned potentials made this structure. NEP89 quenched the two films, and PET-MAD relaxed them, and then, with every mass set to 25 u, melted the middle of the stack at 5000 K, held it at 3200 K for 4.5 ps, cooled it to 1400 K in 9 ps and then to 100 K, and relaxed it. r²SCAN at 500 eV (PAW, Γ point, dipole correction) then relaxed it for up to 12 steps, towards 0.12 eV/Å. Atoms tagged 0 stayed where the potentials put them, and those tagged 2 moved as one body. The undoped stacks' and crystalline oxides' values were calculated beforehand in the DFT code, with the same PAW files. A threshold shift is the vacuum step of a blank, which is the same stack with a layer of HfO₂, less this stack's.", "check_against_measurements": "This method missed its check: for six elements, differences between mean shifts were 0.32 V off, where 0.25 was allowed and predicting no change gives 0.44. That supports a large change's direction, and not its size. The other quantities are unchecked. No measured shift was compared for Li. No measured shift was compared for Nb.", "limits": "There is no silicon channel, gate metal or fixed charge, and the layer was put at the interface by hand. The potentials have no explicit long-range electrostatics. PET-MAD's energies favour large dipoles more than r²SCAN's do, so it probably exaggerates differences between layers. The slab's free faces can set its gap. The melt's height is fixed by an assumed volume for each oxide, which the added thickness mostly repeats.", "note": "This is one small glass. Its step scatters from glass to glass by 0.6 to 1.2 V, depending on the layer, so only the mean of many is a prediction. A state's shares are as the DFT code divides it among the atoms, and another division would give other shares.", "zero_of_the_shifts": "The blank only adds HfO₂ to HfO₂, which should shift nothing, yet its vacuum step lies 0.26 ± 0.05 V from that of the stack with no layer, for an unknown cause. So the zero of these shifts is unsure by about that much, and those from the blank were mostly more negative than the measured ones.", "threshold_shift_of_all_cells_V": {"mean": -0.575, "standard_error": 0.079, "cells": 125, "mean_from_the_stack_with_no_layer": -0.315}, "r2SCAN": {"vacuum_step_hafnia_less_silica_eV": -1.45, "slab_gap_eV": 3.548, "highest_filled_state_shares": {"O": 0.95, "Si": 0.0, "Hf": 0.03, "Li": 0.01, "Nb": 0.01}, "lowest_empty_state_shares": {"O": 0.34, "Si": 0.02, "Hf": 0.05, "Li": 0.01, "Nb": 0.59}, "threshold_shift_V": -0.38, "largest_force_left_eV_per_angstrom": 0.1, "dopants": {"Li": {"effective_coordination_number": 3.0, "oxygen_bond_angstrom": 1.993, "share_of_its_oxygens_on_Si": 0.25, "share_of_its_oxygens_on_Hf": 0.83}, "Nb": {"effective_coordination_number": 4.56, "oxygen_bond_angstrom": 1.911, "share_of_its_oxygens_on_Si": 0.28, "share_of_its_oxygens_on_Hf": 0.67}}, "Si_O_Si_bridges": 43, "oxygens_on_one_Si": 10, "O_O_bonds": 0}, "structure_from_the_learned_potentials": {"cell_angstrom": [10.5, 10.5, 29.0], "elements": "O O Si O O Si O O O O Si Si O Si O O Si Si Si O Si O O O Si Si O O O O Si Si O O O O Si O O O O O Si O Si Si O Si O O O O Si O O O O O O O O Si O Si Si Si O O Si O O O O O Hf O O O O O O Hf Hf Hf Hf O Hf Hf O O O O O O O Hf O Hf O O O O O O Hf O Hf Hf O O Hf O Hf O O O O O Hf Hf Hf O O Hf O O O Hf O O O Hf Hf O O Hf O O O O Hf Hf O O O O O Li Li O Nb O O Li Li Nb Nb O O Nb O O O O", "tags": "10011100110111100111001010010100011010000001010000110001011001111111010121122121211112211111222221211221122211222122111111112222111221221211222211111111111111111111", "positions_angstrom": [[10.274, 5.548, 11.064], [4.109, 6.675, 7.557], [1.584, 4.051, 8.081], [9.614, 10.241, 11.95], [7.61, 5.94, 10.979], [0.127, 4.085, 10.521], [2.352, 7.379, 5.804], [8.678, 5.124, 7.698], [3.063, 2.061, 10.306], [9.202, 3.566, 9.84], [1.629, 8.667, 6.525], [8.978, 6.126, 11.843], [2.831, 8.187, 14.93], [1.608, 9.428, 9.427], [7.189, 9.636, 12.676], [1.655, 8.47, 8.151], [7.398, 9.168, 8.614], [6.874, 9.423, 14.247], [8.047, 10.367, 11.523], [0.729, 2.987, 11.56], [3.836, 0.393, 6.382], [2.869, 3.189, 7.613], [4.86, 6.049, 16.466], [0.127, 3.354, 7.916], [3.8, 5.562, 12.394], [7.943, 5.652, 6.334], [7.91, 9.407, 5.514], [0.621, 8.735, 10.461], [6.96, 10.434, 7.693], [3.47, 9.534, 12.747], [5.672, 6.67, 7.977], [6.789, 10.482, 6.073], [5.194, 10.15, 5.832], [1.385, 0.496, 8.897], [6.868, 7.846, 14.644], [5.534, 3.272, 6.739], [10.412, 8.83, 11.908], [0.074, 8.82, 6.037], [6.182, 8.06, 8.673], [6.534, 6.389, 6.646], [7.602, 4.289, 5.461], [2.514, 9.981, 6.13], [3.943, 3.288, 6.383], [3.091, 9.826, 10.039], [9.007, 8.393, 6.239], [2.575, 8.273, 13.344], [3.984, 0.674, 7.988], [2.973, 6.073, 6.551], [8.116, 2.613, 7.364], [3.692, 1.853, 5.628], [7.675, 1.424, 11.384], [1.5, 4.36, 9.657], [9.042, 3.619, 8.212], [3.614, 4.779, 5.729], [7.008, 1.477, 5.428], [2.884, 6.89, 12.543], [8.846, 6.849, 5.687], [1.029, 8.708, 13.061], [8.969, 5.339, 13.228], [8.65, 8.45, 7.838], [5.913, 5.393, 8.945], [2.982, 0.804, 9.284], [6.285, 3.619, 10.926], [6.627, 2.475, 12.042], [2.365, 2.78, 11.62], [6.231, 5.199, 10.554], [9.281, 7.694, 12.049], [5.016, 5.885, 11.387], [7.038, 2.917, 6.198], [7.787, 9.64, 10.094], [1.665, 5.462, 7.302], [2.554, 1.827, 12.916], [0.403, 5.984, 23.565], [7.844, 10.196, 15.313], [10.152, 0.615, 18.864], [8.043, 7.725, 21.557], [5.322, 0.73, 21.752], [2.921, 8.044, 17.82], [8.087, 2.473, 23.511], [9.004, 5.96, 19.949], [0.397, 2.484, 23.57], [5.088, 7.98, 18.746], [1.962, 8.019, 19.569], [8.541, 4.042, 14.6], [6.94, 6.84, 16.375], [0.396, 9.486, 23.572], [6.795, 4.224, 23.138], [8.321, 7.809, 19.343], [5.718, 8.523, 16.93], [4.61, 2.59, 14.791], [5.44, 10.219, 14.456], [6.684, 6.703, 18.558], [8.043, 4.222, 21.553], [8.087, 9.47, 23.517], [5.322, 4.23, 21.748], [1.545, 7.735, 23.143], [0.072, 0.732, 21.754], [2.036, 9.52, 16.39], [2.793, 7.741, 21.556], [8.497, 0.809, 17.819], [2.068, 2.756, 16.355], [8.043, 0.721, 21.558], [5.322, 7.733, 21.75], [9.286, 2.351, 19.944], [4.592, 4.266, 19.128], [0.07, 7.734, 21.756], [4.207, 2.48, 22.038], [6.793, 7.725, 23.141], [9.315, 9.51, 19.91], [6.545, 3.917, 18.986], [1.543, 0.734, 23.146], [8.092, 5.969, 23.512], [9.458, 2.479, 22.04], [1.34, 9.85, 19.589], [5.646, 2.478, 23.565], [2.838, 9.486, 23.516], [4.284, 6.22, 19.795], [2.488, 4.531, 18.749], [8.435, 4.084, 19.413], [7.017, 10.172, 17.181], [2.828, 0.809, 19.495], [8.491, 8.01, 17.32], [0.486, 8.136, 15.934], [3.97, 1.699, 16.475], [2.794, 4.232, 21.552], [2.843, 5.985, 23.507], [2.841, 2.488, 23.514], [9.46, 5.978, 22.039], [6.827, 4.657, 15.665], [4.104, 2.41, 19.864], [8.879, 5.877, 15.959], [9.456, 9.481, 22.043], [6.792, 0.725, 23.143], [5.688, 1.052, 17.209], [5.65, 5.978, 23.562], [4.21, 5.981, 22.034], [0.453, 0.075, 17.031], [0.072, 4.229, 21.754], [1.293, 1.994, 18.912], [6.688, 9.254, 19.204], [1.548, 4.232, 23.141], [4.206, 9.482, 22.041], [5.645, 9.478, 23.569], [2.793, 0.739, 21.559], [4.454, 3.597, 17.183], [9.817, 2.71, 15.053], [4.368, 5.244, 13.891], [3.088, 6.78, 16.233], [1.145, 2.3, 14.638], [1.247, 5.517, 16.569], [1.252, 3.787, 17.673], [2.92, 0.441, 15.125], [3.18, 0.218, 17.645], [6.877, 0.426, 20.143], [9.423, 0.927, 15.887], [4.074, 0.644, 13.464], [5.013, 4.426, 15.458], [3.039, 4.227, 11.914], [9.896, 4.131, 17.983], [10.337, 6.76, 16.846], [0.299, 7.304, 18.688], [3.943, 9.367, 19.919], [5.269, 1.565, 12.309], [7.208, 3.107, 13.401]]}, "structure_after_r2SCAN": {"cell_angstrom": [10.5, 10.5, 29.0], "elements": "O O Si O O Si O O O O Si Si O Si O O Si Si Si O Si O O O Si Si O O O O Si Si O O O O Si O O O O O Si O Si Si O Si O O O O Si O O O O O O O O Si O Si Si Si O O Si O O O O O Hf O O O O O O Hf Hf Hf Hf O Hf Hf O O O O O O O Hf O Hf O O O O O O Hf O Hf Hf O O Hf O Hf O O O O O Hf Hf Hf O O Hf O O O Hf O O O Hf Hf O O Hf O O O O Hf Hf O O O O O Li Li O Nb O O Li Li Nb Nb O O Nb O O O O", "tags": "10011100110111100111001010010100011010000001010000110001011001111111010121122121211112211111222221211221122211222122111111112222111221221211222211111111111111111111", "positions_angstrom": [[10.23, 5.49, 11.121], [4.109, 6.675, 7.557], [1.584, 4.051, 8.081], [9.519, 10.198, 12.007], [7.542, 5.842, 11.025], [0.097, 4.061, 10.507], [2.352, 7.379, 5.804], [8.678, 5.124, 7.698], [3.038, 2.038, 10.299], [9.17, 3.554, 9.831], [1.629, 8.667, 6.525], [8.912, 6.064, 11.866], [2.633, 8.098, 14.958], [1.582, 9.424, 9.43], [7.089, 9.556, 12.686], [1.655, 8.47, 8.151], [7.398, 9.168, 8.614], [6.72, 9.324, 14.243], [7.958, 10.32, 11.555], [0.675, 2.91, 11.495], [3.836, 0.393, 6.382], [2.869, 3.189, 7.613], [4.584, 5.938, 16.455], [0.127, 3.354, 7.916], [3.725, 5.509, 12.379], [7.943, 5.652, 6.334], [7.91, 9.407, 5.514], [0.564, 8.771, 10.462], [6.96, 10.434, 7.693], [3.323, 9.487, 12.785], [5.672, 6.67, 7.977], [6.789, 10.482, 6.073], [5.194, 10.15, 5.832], [1.377, 0.486, 8.887], [6.673, 7.748, 14.653], [5.534, 3.272, 6.739], [10.317, 8.79, 11.895], [0.074, 8.82, 6.037], [6.182, 8.06, 8.673], [6.534, 6.389, 6.646], [7.602, 4.289, 5.461], [2.514, 9.981, 6.13], [3.943, 3.288, 6.383], [3.074, 9.803, 10.031], [9.007, 8.393, 6.239], [2.454, 8.21, 13.364], [3.984, 0.674, 7.988], [2.973, 6.073, 6.551], [8.116, 2.613, 7.364], [3.692, 1.853, 5.628], [7.561, 1.374, 11.438], [1.469, 4.378, 9.653], [9.042, 3.619, 8.212], [3.614, 4.779, 5.729], [7.008, 1.477, 5.428], [2.812, 6.834, 12.57], [8.846, 6.849, 5.687], [0.905, 8.616, 13.065], [8.9, 5.309, 13.274], [8.65, 8.45, 7.838], [5.913, 5.393, 8.945], [2.973, 0.779, 9.279], [6.165, 3.556, 10.91], [6.489, 2.428, 12.049], [2.306, 2.728, 11.608], [6.158, 5.144, 10.554], [9.19, 7.646, 11.998], [4.924, 5.84, 11.356], [7.038, 2.917, 6.198], [7.764, 9.625, 10.102], [1.665, 5.462, 7.302], [2.439, 1.767, 12.903], [0.018, 5.847, 23.598], [7.656, 10.077, 15.348], [9.837, 0.478, 18.907], [7.658, 7.588, 21.589], [4.938, 0.593, 21.784], [2.628, 7.941, 17.828], [7.703, 2.336, 23.543], [8.664, 5.825, 19.979], [0.013, 2.347, 23.603], [4.773, 7.867, 18.736], [1.666, 7.894, 19.585], [8.356, 4.027, 14.623], [6.667, 6.739, 16.381], [0.011, 9.35, 23.604], [6.41, 4.088, 23.17], [7.992, 7.676, 19.373], [5.422, 8.407, 16.926], [4.414, 2.454, 14.839], [5.294, 10.122, 14.454], [6.366, 6.585, 18.554], [7.658, 4.085, 21.585], [7.703, 9.333, 23.549], [4.938, 4.093, 21.78], [1.16, 7.598, 23.175], [-0.312, 0.595, 21.787], [1.793, 9.439, 16.397], [2.408, 7.604, 21.588], [8.213, 0.665, 17.845], [1.794, 2.644, 16.371], [7.658, 0.585, 21.591], [4.938, 7.596, 21.782], [8.934, 2.211, 19.982], [4.259, 4.133, 19.16], [-0.314, 7.598, 21.788], [3.822, 2.343, 22.07], [6.409, 7.588, 23.173], [8.973, 9.377, 19.939], [6.212, 3.791, 19.03], [1.158, 0.598, 23.178], [7.708, 5.832, 23.544], [9.074, 2.342, 22.072], [1.013, 9.712, 19.627], [5.262, 2.341, 23.598], [2.454, 9.349, 23.548], [3.934, 6.095, 19.805], [2.157, 4.362, 18.753], [8.105, 3.947, 19.438], [6.743, 10.04, 17.181], [2.491, 0.677, 19.526], [8.2, 7.908, 17.353], [0.247, 8.041, 15.936], [3.719, 1.607, 16.53], [2.409, 4.096, 21.584], [2.459, 5.848, 23.539], [2.456, 2.351, 23.546], [9.076, 5.842, 22.071], [6.601, 4.543, 15.704], [3.759, 2.276, 19.889], [8.607, 5.799, 15.989], [9.072, 9.345, 22.075], [6.407, 0.588, 23.175], [5.434, 0.934, 17.24], [5.265, 5.841, 23.594], [3.826, 5.844, 22.066], [0.196, -0.046, 17.064], [-0.312, 4.093, 21.786], [0.957, 1.864, 18.94], [6.361, 9.132, 19.212], [1.163, 4.095, 23.173], [3.821, 9.345, 22.073], [5.26, 9.341, 23.601], [2.409, 0.602, 21.591], [4.188, 3.5, 17.209], [9.586, 2.664, 15.109], [4.31, 5.125, 13.851], [2.794, 6.67, 16.249], [0.906, 2.234, 14.638], [0.927, 5.4, 16.608], [0.917, 3.629, 17.682], [2.726, 0.347, 15.145], [2.912, 0.126, 17.681], [6.528, 0.314, 20.14], [9.16, 0.828, 15.922], [3.94, 0.604, 13.513], [4.798, 4.316, 15.478], [2.941, 4.188, 11.904], [9.556, 3.981, 18.004], [10.066, 6.691, 16.864], [-0.011, 7.196, 18.719], [3.596, 9.228, 19.946], [5.141, 1.517, 12.343], [7.051, 3.102, 13.396]]}, "run_times": ["melt and quench of 2 cells with the learned potential PET-MAD, 64 runs (164 atoms): 2,127 to 5,883 s each on 4 vCPUs (AMD EPYC, Intel Xeon).", "r²SCAN relaxation, 125 runs (164 atoms): 100 to 627 s each on 16 vCPUs (AMD EPYC, Intel Xeon).", "HSE06 single point, 4 runs (164 atoms): 667 to 823 s each on 16 vCPUs (AMD EPYC, Intel Xeon)."]}